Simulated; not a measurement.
{"formula": "La2Pd3Si2", "space_group": "C2/m", "property": "electric field gradients and quadrupole couplings", "method": {"name": "r²SCAN", "program": "our DFT code", "known_error": "In our tests on 74 crystals, 83 quadrupole couplings of various elements lay typically 10% from the measured ones, and within 25% four times in five, though small ones can be far off."}, "notes": ["The gradients are for atoms at rest. Vzz is the tensor's principal value of largest size. A coupling is the size of eQVzz/h, for the isotope's tabulated quadrupole moment Q (Stone, IAEA, INDC(NDS)-0833, 2021). A site's number counts its element's sites in the structure's order."], "caution": "Some of these results are doubtful; see the notes after them.", "structure": {"cell": {"a": 10.974, "b": 3.982, "c": 7.17, "beta": 115.79}, "sites": [["La", "4i", 0.3691, 0, 0.2332], ["Pd", "2a", 0, 0, 0], ["Pd", "4i", 0.144, 0, 0.4267], ["Si", "4i", 0.3505, 0, 0.7765]], "relaxed_in": "r²SCAN", "starting_structure": "a calculated one from the Alexandria database"}, "values": {"sites": {"La": {"Vzz_1e21_V_per_m2": 11.6, "asymmetry": 0.96, "Vzz_axis": "at 75° to its shortest bond (to Si)", "isotope": "139La", "quadrupole_coupling_size_MHz": 57.7, "highest_NQR_line_MHz": 11.1}, "Pd1": {"Vzz_1e21_V_per_m2": 11.2, "asymmetry": 0.74, "isotope": "105Pd", "quadrupole_coupling_size_MHz": 178, "highest_NQR_line_MHz": 49.3}, "Pd2": {"Vzz_1e21_V_per_m2": 3.44, "asymmetry": 0.98, "isotope": "105Pd", "quadrupole_coupling_size_MHz": 54.8, "highest_NQR_line_MHz": 14.5}, "Si": {"Vzz_1e21_V_per_m2": -2.38, "asymmetry": 0.43}}}, "ground_state": {"method": "r²SCAN", "program": "our DFT code", "energy_above_hull_meV_per_atom": 95, "magnetic_order": "none"}, "notes_on_the_results": {"notes": ["The gradient at Pd1 and Pd2 is what is left of large parts that cancel. In our repeats of gradients over 0.3 × 10²¹ V/m² that passed our other checks, our DFT code's and VASP's sizes differed by over a quarter at 3 of 36 sites of Pd and 12 of 55 of Pt.", "At Pd1, Pd2 and Si, a coarser mesh of k-points may change the gradient by up to a quarter, or by 0.04 × 10²¹ V/m² where it is small.", "Where the asymmetry is near 1, Vzz's sign and axis say little.", "The remaining notes are on the crystal's structure and ground state.", "Another structure of this formula, one built by analogy with a form of La₂Ni₃Si₂, in space group P2_1/c, lies 31 meV per atom below the crystal."]}, "run_times": {"this_property": ["Our DFT code, r²SCAN single point with electric field gradients, 2 runs (7 atoms): 16 s (1,323 k-points) and 34 s (2,916 k-points) on 16 vCPUs."]}}